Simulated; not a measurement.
{"formula": "Zr2VAl", "space_group": "P4/mmm", "property": "electric field gradients and quadrupole couplings", "method": {"name": "r²SCAN", "program": "dft", "known_error": "In our tests on 74 crystals, none a known magnet or with a U, 83 quadrupole couplings lay typically 10% from the measured ones, but small ones can be far off, and in four salts with nearly degenerate d orbitals Fe's Mössbauer splittings were mostly 1.6 to 3 times too large."}, "notes": ["The gradients are for atoms at rest. Vzz is the tensor's principal value of largest size. A coupling is the size of eQVzz/h, for the isotope's tabulated quadrupole moment Q (Stone, IAEA, INDC(NDS)-0833, 2021).", "The gradients are those of the magnetic state, whose order, uneven filling of the orbitals or slight distortion can give a site a gradient or an asymmetry that the structure's symmetry forbids. Where it makes a site's atoms differ, the largest is given. An NQR line leaves out the hyperfine field of that order, which would split it.", "The remaining notes are on the crystal's structure and ground state.", "r²SCAN can give a metal moments that are too large, or that the real one lacks, and can choose the wrong order."], "caution": "Some of these results are doubtful; see the notes after them.", "structure": {"cell": {"a": 3.439, "c": 6.509}, "sites": [["Zr", "2g", 0, 0, 0.2441], ["V", "1c", 0.5, 0.5, 0], ["Al", "1d", 0.5, 0.5, 0.5]], "relaxed_in": "r²SCAN", "starting_structure": "a calculated one from the Alexandria database"}, "values": {"sites": {"Zr": {"Vzz_1e21_V_per_m2": 0.5, "asymmetry": 0.0, "isotope": "91Zr", "quadrupole_coupling_size_MHz": 2.11, "highest_NQR_line_MHz": 0.633}, "V": {"Vzz_1e21_V_per_m2": 2.21, "asymmetry": 0.0, "isotope": "51V", "quadrupole_coupling_size_MHz": 2.77, "highest_NQR_line_MHz": 0.594}, "Al": {"Vzz_1e21_V_per_m2": -0.96, "asymmetry": 0.0, "Vzz_axis": "along c (towards a neighbouring V)", "isotope": "27Al", "quadrupole_coupling_size_MHz": 3.4, "highest_NQR_line_MHz": 1.02}}}, "ground_state": {"method": "r²SCAN", "program": "dft", "energy_above_hull_meV_per_atom": 51, "magnetic_order": "ferromagnetic"}, "notes_on_the_results": {"notes": ["By Löwdin's projections, Al's p orbital along the axis of Vzz holds 0.93 electrons, and the two across it 0.81 each on average. These counts move charge from anions to cations, so they compare only between sites with like neighbours, and to about 0.03 electron. In our tests an imbalance of under 0.2 electron followed the gradient poorly.", "At Zr and V, a coarser mesh of k-points may change the gradient by up to a quarter, or by 0.04 × 10²¹ V/m² where it is small."]}, "run_times": {"this_property": ["r²SCAN single point with electric field gradients, 2 runs (4 atoms, spin-polarised): 19 s (5,202 k-points) and 36 s (12,288 k-points) on 16 vCPUs (AMD EPYC).", "r²SCAN single point (4 atoms, 3,136 k-points, spin-polarised): 40 s on 4 vCPUs (AMD EPYC).", "Together these used 17 vCPU-minutes."]}}